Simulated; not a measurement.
{"formula": "AsS2", "space_group": "P2_1", "property": "lattice thermal conductivity", "of": {"temperature_K": 300}, "method": {"name": "the phonons' Boltzmann equation with three-phonon, four-phonon and isotope scattering, and wave-like tunnelling between branches, on forces from r²SCAN+rVV10", "program": "Our DFT code, phono3py 4.13 and FourPhonon 1.3, with our own scripts for the force constants", "known_error": "In our test of r²SCAN+rVV10 near 300 K on 14 crystals of layers or chains, and none of molecules, it was typically a factor of 1.4 from the measured value, and mostly too high."}, "notes": ["The conductivity is a mean over directions, for the perfect lattice as it is at 0 K, whether or not that survives to this temperature.", "The force constants were fitted to the forces in 142 randomly displaced supercells, with Born charges found by perturbation theory in our DFT code with r²SCAN.", "Across weak bonds the value is the least sure: in three layered crystals, other random supercells moved it by 11 to 24%, and the ratio of the best direction to the worst by up to 37%.", "The strongest bonds set the cubic forces' share, which says little of a loosely held atom.", "The carriers' medians are weighted by the heat that each mode carries, and that of the free path needn't be the product of the other two. These medians follow whichever modes still carry the heat, so more scattering can raise them.", "Branches are counted from the lowest at each wavevector.", "The phonons' mesh has 245 wavevectors, and a listed mode's share of the heat is that of all its equivalent wavevectors together. The modes nearest Γ also stand for the longer waves that the mesh misses, so their shares, and those of the lowest frequencies, depend on the mesh.", "Tunnelling between branches is in the conductivity, and is left out of the shares of the heat and of the medians.", "The grains' walls are taken to scatter every phonon. The values by axis within one grain have the bulk crystal's tunnelling.", "An element's sites are numbered in the order in which the structure lists them.", "Wavevectors q are in the reciprocal axes of the conventional cell.", "The remaining notes are on the crystal's structure and ground state.", "The gap in r²SCAN+rVV10 is typically 20 to 30% too narrow, by our tests."], "caution": "The crystal's structure or ground state is in some doubt; see the notes after the results.", "structure": {"cell": {"a": 7.154, "b": 10.007, "c": 7.922, "beta": 106.16}, "sites": [["As", "2a", 0.0355, 0, 0.3759], ["As", "2a", 0.1107, 0.5092, 0.1562], ["As", "2a", 0.2676, 0.2839, 0.9375], ["As", "2a", 0.4055, 0.2906, 0.4684], ["S", "2a", 0.0509, 0.2848, 0.6594], ["S", "2a", 0.0532, 0.2877, 0.1117], ["S", "2a", 0.237, 0.9742, 0.6592], ["S", "2a", 0.2693, 0.0007, 0.2194], ["S", "2a", 0.3186, 0.5054, 0.9783], ["S", "2a", 0.3191, 0.5065, 0.4359], ["S", "2a", 0.3616, 0.7885, 0.6858], ["S", "2a", 0.3957, 0.8154, 0.2457]], "relaxed_in": "r²SCAN+rVV10", "starting_structure": "a calculated one from the Materials Project"}, "values": {"conductivity_W_per_m_K": 1.7, "conductivity_by_axis_W_per_m_K": {"a": 1.7, "b": 1.2, "c": 1.9}, "principal_conductivities_W_per_m_K": [1.2, 1.5, 2.4], "isotopically_pure_conductivity_W_per_m_K": 1.7, "conductivity_in_100_nm_grains_W_per_m_K": 1.3, "conductivity_by_axis_within_one_100_nm_grain_W_per_m_K": {"a": 1.3, "b": 0.87, "c": 1.5}, "frequency_below_which_heat_is_carried_in_100_nm_grains_cm-1": {"50%": 38, "90%": 70}, "percent_of_heat_by_the_lowest_three_branches_in_100_nm_grains": 65, "lattice_thermal_diffusivity_mm2_per_s": 1.0, "isochoric_heat_capacity_MJ_per_m3_K": 1.64, "heat_carriers": {"median_free_path_nm": 26, "median_speed_km_per_s": 1.9, "median_lifetime_ps": 12, "percent_of_heat_capacity_that_carries_half_the_heat": 1.1}, "frequency_below_which_heat_is_carried_cm-1": {"50%": 33, "90%": 63}, "percent_of_heat_by_frequency_cm-1": {"0 to 20": 11, "20 to 40": 53, "40 to 60": 25, "60 to 80": 6, "80 to 100": 0, "100 to 120": 1, "over 120": 5}, "percent_of_heat_by_branch": {"1": 26, "2": 22, "3": 24, "4": 9, "5": 7, "6": 2, "7 to 72": 11}, "modes_that_carry_the_most_heat": [{"branch": 3, "at": "q = (0, 0, 1/7)", "equivalent_wavevectors": 2, "frequency_cm-1": 21, "speed_km_per_s": 3.5, "lifetime_ps": 42, "percent_of_heat": 3.4}, {"branch": 3, "at": "q = (0, 1/5, 0)", "equivalent_wavevectors": 2, "frequency_cm-1": 23, "speed_km_per_s": 3.3, "lifetime_ps": 31, "percent_of_heat": 2.6}, {"branch": 3, "at": "q = (1/7, 0, 0)", "equivalent_wavevectors": 2, "frequency_cm-1": 22, "speed_km_per_s": 3.1, "lifetime_ps": 36, "percent_of_heat": 2.5}, {"branch": 2, "at": "q = (0, 1/5, 1/7)", "equivalent_wavevectors": 4, "frequency_cm-1": 21, "speed_km_per_s": 2.4, "lifetime_ps": 35, "percent_of_heat": 2.4}, {"branch": 3, "at": "q = (1/7, 1/5, 0)", "equivalent_wavevectors": 4, "frequency_cm-1": 27, "speed_km_per_s": 2.7, "lifetime_ps": 22, "percent_of_heat": 2.0}, {"branch": 3, "at": "q = (0, 1/5, 1/7)", "equivalent_wavevectors": 4, "frequency_cm-1": 29, "speed_km_per_s": 2.8, "lifetime_ps": 17, "percent_of_heat": 1.7}, {"branch": 2, "at": "q = (1/7, 1/5, 0)", "equivalent_wavevectors": 4, "frequency_cm-1": 22, "speed_km_per_s": 2.2, "lifetime_ps": 28, "percent_of_heat": 1.6}, {"branch": 2, "at": "q = (0, 0, 1/7)", "equivalent_wavevectors": 2, "frequency_cm-1": 13, "speed_km_per_s": 2.5, "lifetime_ps": 33, "percent_of_heat": 1.4}], "heat_capacity_weighted_anharmonic_linewidth_percent_of_frequency": 1.7, "cubic_forces_at_classical_thermal_displacements_percent_of_harmonic": 16, "four_phonon_percent_of_heat_carrying_phonons_scattering": 7, "tunnelling_percent_of_conductivity": 6}, "ground_state": {"method": "r²SCAN+rVV10", "program": "our DFT code", "energy_above_hull_meV_per_atom": 18, "magnetic_order": "none"}, "notes_on_the_results": {"notes": ["The direction of the lowest principal value lies along b.", "The conductivity would be 7% higher without four-phonon scattering, and 1% higher in the relaxation-time approximation.", "Our own correction for the longest sound waves, which phono3py's mesh samples poorly, gives 13% of the conductivity.", "Tunnelling isn't calculated again for the mean values without four-phonon scattering, with one isotope of each element and in grains, but is held at 0.10 W/(m K).", "By the fitted force constants, the lowest optical mode at Γ is 30 cm⁻¹, moving the atoms mostly along a, with 53% of its kinetic energy on As (14% on As2 and 13% on As1) and 47% on S; and the lowest mode of the waves that double the cell, at q = (0, 1/2, 0), is 20 cm⁻¹, moving the atoms mostly along a, with 54% of its kinetic energy on As (14% on As1 and 14% on As2) and 46% on S. Under 40 cm⁻¹ the fit can be off by tens of cm⁻¹, and can hide a weak instability.", "A separate calculation of its harmonic spectrum, by frozen waves, found no imaginary mode at its own wavevectors.", "The remaining notes are on the crystal's structure and ground state.", "Only estimates put some other structures of this formula higher, so one may still be lower. They rest partly on a stored DFT result in ABINIT's r²SCAN, shifted by a fit to the scale of our DFT code's r²SCAN+rVV10, and partly on a structure that a learned potential relaxed, and DFT didn't."]}, "run_times": {"this_property": ["Drawing of randomly displaced supercells: 3 s on 4 vCPUs (Intel Xeon).", "Our DFT code, r²SCAN+rVV10 single point, 73 runs: from 26 s (72 atoms, 4 k-points) to 5.7 min (120 atoms, 4 k-points) on 4 vCPUs, summing to 1.7 h.", "Our DFT code, r²SCAN+rVV10 single point, 19 runs: from 3 s (96 atoms, 4 k-points) to 4 s (72 atoms, 18 k-points) on one H100 GPU, summing to 59 s.", "Our DFT code, r²SCAN+rVV10 single point, 54 runs: from 12 s (96 atoms, 3 k-points) to 60 s (120 atoms, 2×2×2 k-mesh) on 16 vCPUs, summing to 25 min.", "Our DFT code, r²SCAN DFPT permittivity and Born charges with their ground state (24 atoms, 40 k-points, further k-points of its own for the field's response): 2.2 min on 16 vCPUs (AMD EPYC).", "phono3py and FourPhonon, phonon Boltzmann transport with three-phonon scattering and randomly sampled four-phonon processes, after a fit of force constants to given forces (24 atoms, 245 three-phonon q-points): 13 min on 16 vCPUs (AMD EPYC).", "Together these used 18 vCPU-hours and 59 s of an H100."]}}